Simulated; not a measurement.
{"formula": "PrHI2", "space_group": "R3m", "property": "effective masses", "method": {"name": "r²SCAN+rVV10 without spin–orbit coupling or phonons, as the bare bands' conductivity masses, averaged over each edge's carriers at 300 K", "program": "Our DFT code and BoltzTraP2 26.3.1", "known_error": "We have no test with 4f electrons in the core, and in our tests against HSE06 with spin–orbit coupling, r²SCAN's mean masses were 8% off for the electrons of 12 semiconductors and 13% off for the holes of nine, which were mostly too light."}, "notes": ["A carrier's mass is the harmonic mean over directions.", "The distance to the next band is the least at one k-point, among the states within 0.1 eV of the edge.", "Spin–orbit coupling on its heavy atoms can change the masses markedly.", "Real 4f levels, which are left out, can lie within the gap, and then take the place of a band edge.", "Coordinates of k are in the reciprocal axes of the conventional cell.", "The remaining notes are on the crystal's structure and ground state.", "Pr is calculated as trivalent, with its 4f electrons held in the core, so their moment and levels are left out. Its PAW file is pslibrary's, regenerated with an added f projector that was set by agreement with VASP.", "The gap in r²SCAN+rVV10 is usually too narrow, but the 4f levels that are left out, above all Pr's and Tb's, can really lie inside a wide gap, and make the real one narrower still.", "With spin–orbit coupling a gap in r²SCAN+rVV10 is usually too narrow, so it needn't be nearer the real one than the gap without.", "The ground state's values with spin–orbit coupling are our DFT code's without it, plus the changes that VASP finds in r²SCAN, since our DFT code can't add it with our PAW files that hold 4f electrons in the core."], "caution": "The crystal's structure or ground state is in some doubt; see the notes after the results.", "values": {"electron_mass_mₑ": 0.89, "electron_masses_by_direction_mₑ": {"in the ab plane": 1.2, "along c": 0.57}, "electron_density_of_states_mass_mₑ": 3.4, "effective_density_of_conduction_states_at_300_K_per_cm3": 1.6e+20, "conduction_bottom_at": "near k = (0.13, 0.12, 0)", "distance_to_the_next_conduction_band_eV": 0.43, "hole_mass_mₑ": 1.1, "hole_masses_by_direction_mₑ": {"in the ab plane": 1.2, "along c": 0.98}, "hole_density_of_states_mass_mₑ": 1.4, "effective_density_of_valence_states_at_300_K_per_cm3": 4.3e+19, "valence_top_at": "zone-boundary point k = (0, 0, 1.5)", "distance_to_the_next_valence_band_eV": 0.4}, "structure": {"cell": {"a": 4.147, "c": 23.381}, "sites": [["Pr", "3a", 0, 0, 0], ["H", "3a", 0, 0, 0.3333], ["I", "3a", 0, 0, 0.5736], ["I", "3a", 0, 0, 0.7597]], "relaxed_in": "r²SCAN+rVV10", "starting_structure": "a calculated one from the Open Quantum Materials Database"}, "ground_state": {"method": "r²SCAN+rVV10", "program": "our DFT code", "energy_above_hull_meV_per_atom": 0, "magnetic_order_without_4f_moments": "none"}, "notes_on_the_results": {"notes": ["The remaining notes are on the crystal's structure and ground state.", "The ground state's band edges weren't searched for again with spin–orbit coupling, so its gap with that may be too wide."]}, "run_times": {"this_property": ["Our DFT code, r²SCAN+rVV10 single point with band energies, 6 runs (4 atoms, 100 k-points): from 8 s (bands at 1 k-point) to 30 s (bands at 320 k-points) on 4 vCPUs (Intel Xeon), summing to 2.2 min.", "BoltzTraP2, band interpolation and Boltzmann transport (4 atoms, 6 bands, 463 irreducible k-points): 6 s on 4 vCPUs (Intel Xeon).", "Together these used 9.2 vCPU-minutes."]}}